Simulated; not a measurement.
{"formula": "C16H12Cl2N4Zn", "space_group": "P-1", "property": "Bader charges", "method": {"name": "r²SCAN+rVV10, with Bader's analysis of the density", "program": "our DFT code", "known_error": "In our tests on over 100 crystals, our DFT code's and VASP's mean charges of an element differed by 0.01 e in the median, and by about 0.3 e at most, in perchlorates, where our DFT code's match a calculation with all the electrons."}, "notes": ["Sites are numbered by element in the order of the structure's list, and are given only where an element's atoms differ by 0.05 e or more.", "A Bader charge is not an oxidation state: in a salt it's usually smaller, and in an alloy it also counts how the atoms share the space.", "Our own script averages the atoms' charges, and gives any maximum of the density on a bond between two like atoms of a non-metal or metalloid to those atoms.", "The remaining notes are on the crystal's structure and ground state.", "In a crystal of molecules, the gap in r²SCAN+rVV10 was typically 35 to 45% narrower than by G₀W₀ in our tests."], "structure": {"cell": {"a": 7.854, "b": 8.758, "c": 11.67, "alpha": 83.31, "beta": 87.29, "gamma": 72.96}, "sites": [["Zn", "2i", 0.1464, 0.3361, 0.2448], ["C", "2i", 0.2042, 0.1577, 0.4721], ["C", "2i", 0.2337, 0.4741, 0.0189], ["C", "2i", 0.231, 0.9867, 0.9825], ["C", "2i", 0.2783, 0.096, 0.5813], ["C", "2i", 0.2642, 0.6633, 0.5023], ["C", "2i", 0.3239, 0.4926, 0.9133], ["C", "2i", 0.2951, 0.8526, 0.0591], ["C", "2i", 0.3258, 0.0122, 0.88], ["C", "2i", 0.341, 0.595, 0.6102], ["C", "2i", 0.3408, 0.7585, 0.4282], ["C", "2i", 0.4261, 0.2795, 0.4299], ["C", "2i", 0.4488, 0.2362, 0.0701], ["C", "2i", 0.4829, 0.9023, 0.8533], ["C", "2i", 0.4583, 0.7395, 0.0355], ["C", "2i", 0.5015, 0.2122, 0.5401], ["C", "2i", 0.4931, 0.6231, 0.6441], ["N", "2i", 0.2762, 0.2475, 0.398], ["N", "2i", 0.2943, 0.3488, 0.0957], ["N", "2i", 0.4245, 0.1206, 0.6145], ["N", "2i", 0.4755, 0.3902, 0.8867], ["H", "2i", 0.0872, 0.1312, 0.4441], ["H", "2i", 0.1139, 0.5651, 0.0417], ["H", "2i", 0.1076, 0.0753, 0.0021], ["H", "2i", 0.1464, 0.6362, 0.4763], ["H", "2i", 0.2151, 0.0227, 0.6404], ["H", "2i", 0.2679, 0.5975, 0.8526], ["H", "2i", 0.2247, 0.8318, 0.1388], ["H", "2i", 0.2745, 0.1207, 0.8219], ["H", "2i", 0.2796, 0.5174, 0.6658], ["H", "2i", 0.2859, 0.8101, 0.3441], ["H", "2i", 0.446, 0.4342, 0.2743], ["H", "2i", 0.4448, 0.0757, 0.2253], ["Cl", "2i", -0.0022, 0.5927, 0.2619], ["Cl", "2i", -0.0021, 0.1588, 0.2266]], "relaxed_in": "r²SCAN+rVV10", "starting_structure": "a measured one from the Crystallography Open Database"}, "values": {"mean_charges_e": {"Zn": 1.19, "C": 0.26, "N": -1.3, "H": 0.1, "Cl": -0.69}, "charges_of_unlike_sites_e": {"C1": 0.57, "C2": 0.57, "C3": -0.02, "C4": 0.63, "C5": -0.03, "C6": 0.62, "C7": -0.02, "C8": -0.02, "C9": -0.02, "C10": -0.02, "C11": 0.46, "C12": 0.46, "C13": -0.02, "C14": 0.51, "C15": 0.52, "C16": -0.02, "N1": -1.34, "N2": -1.34, "N3": -1.25, "N4": -1.25}, "mean_basin_volumes_Å3": {"Zn": 11.7, "C": 9.9, "N": 14.6, "H": 6.4, "Cl": 35.4}}, "ground_state": {"method": "r²SCAN+rVV10", "program": "our DFT code", "energy_above_hull_meV_per_atom": 232, "magnetic_order": "none"}, "notes_on_the_results": {"notes": ["The remaining notes are on the crystal's structure and ground state.", "Its volume ends 6% smaller than in the measured structure from which it began. The calculation leaves out thermal and zero-point expansion."]}, "run_times": {"this_property": ["Our DFT code, r²SCAN+rVV10 single point with Bader charges (70 atoms, 60 k-points): 79 s on 16 vCPUs (Intel Xeon)."]}}